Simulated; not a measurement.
{"formula": "Ta3N5", "space_group": "Cmcm", "property": "point defect", "of": {"defect": "interstitial H"}, "method": {"name": "r²SCAN supercell at one k-point, searched from several starting structures in PBEsol, corrected for its size, and set against HSE06's band edges, with the energies of the states that are stable or nearly so from a larger supercell of 160 atoms", "program": "VASP 6.6.1, with our DFT code for the band edges and the permittivity, and pydefect 0.10.1 for the correction", "known_error": "Hydrogen's levels were 0.07 eV from measured ones on average in eight semiconductors; formation energies were 0.5 eV off for Schottky and Frenkel pairs, nearly all in halides, and a like calculation of neutral oxygen vacancies was 0.8 eV off; those tests had no larger supercell."}, "notes": ["Charges from +1 to −1 were calculated, in a supercell of 80 atoms whose images lie 10.3 Å apart. There, at one mean-value k-point, away from Γ, VASP relaxed 18 defect structures with PBEsol, and then, with r²SCAN, the best at each charge that the defect held. A relaxation stops, often at its first step in the second functional, once it is predicted to gain under 4 meV more in the first or 8 meV in the second, and that gain is counted. One that runs out of steps may have up to 50 meV left. The size correction (after Kumagai and Oba) uses a static permittivity of 33 to 56 by axis.", "Only its likeliest places were calculated, so a lower one may have been missed. Only the nearest neighbours are listed, so longer bonds may be left out.", "The remaining notes are on the crystal's structure and ground state.", "The gap in r²SCAN is typically 20 to 30% too narrow, by our tests."], "values": {"host_band_gap_eV": 2.24, "stable_charges": [1, 0], "transition_levels": [{"charges": "+1/0", "above_valence_band_eV": 2.23, "below_conduction_band_eV": 0.0, "kind": "shallow donor"}], "formation_energy_with_fermi_level_at_valence_band_top_eV": {"+1": -0.83, "0": 1.4, "-1": 4.0}, "formation_energy_with_fermi_level_in_mid_gap_eV": 0.29, "growth_for_these_energies": {"favours_the_defect": "most", "chemical_potentials_from_elements_at_0_K_eV": {"H": -0.71}, "in_equilibrium_with": ["H₂ gas at 1000 K and 1 bar"]}}, "structure": {"cell": {"a": 3.873, "b": 10.26, "c": 10.296}, "sites": [["Ta", "4c", 0, 0.1968, 0.25], ["Ta", "8f", 0, 0.1334, 0.56], ["N", "4c", 0, 0.7631, 0.25], ["N", "8f", 0, 0.047, 0.1188], ["N", "8f", 0, 0.3079, 0.0741]], "relaxed_in": "r²SCAN", "starting_structure": "a measured one from the Crystallography Open Database"}, "ground_state": {"method": "r²SCAN", "program": "our DFT code", "energy_above_hull_meV_per_atom": 0, "magnetic_order": "none"}, "notes_on_the_results": {"notes": ["Aligned by the mean electrostatic potential, HSE06's valence-band top lies 0.43 eV below r²SCAN's, and its conduction-band bottom 0.22 eV above r²SCAN's, whose gap is 1.58 eV with the supercell's settings. These values leave out spin–orbit coupling, which hardly changes the ground state's gap. Unless it is said below, a deep level stays put while those edges move, so its depth changes by that edge's shift.", "With r²SCAN, VASP also relaxed the states that are stable or nearly so in a larger supercell, of 160 atoms whose images lie 12.9 Å apart, and corrected them likewise. That changed their energies by 0.00 eV at +1. The results include those changes, while the structures and any other state's energy are the first cell's. Counting from the valence-band top, the first cell alone gave (+1/0) shallow, under 0.01 eV from the conduction-band bottom by a hydrogen-like model.", "The level (+1/0) is shallow: no deeper state of its electron was found by a search that began in PBEsol, and a hydrogen-like model with a calculated band mass of 0.46 free-electron masses binds it by under 0.01 eV. No negative state was found to be stable in the gap (though the crossing (+1/−1) lies only 0.18 eV inside the conduction band).", "At a charge of +1, it has 1 N at 1.05 Å.", "At a charge of −1 it or the atoms near it can rearrange, but the best such structure that was found misses being stable by 0.36 eV where it comes nearest: it has 2 Ta at 1.99 to 2.05 Å and 1 N at 2.13 Å.", "H₂ is taken as no richer than at 1000 K and 1 bar, and all else is at 0 K. With the Fermi level less than 0.83 eV above the valence-band top its energy is below zero, so it would form until it had pushed the Fermi level back."]}, "run_times": {"this_property": ["Our DFT code, r²SCAN single point (16 atoms, 48 k-points): 7 s on 4 vCPUs (AMD EPYC).", "Our DFT code, HSE06 single point with band energies (16 atoms, 81 k-points, bands at 10 k-points): 2.4 min on 16 vCPUs (AMD EPYC).", "Our DFT code, r²SCAN single point with band energies (16 atoms, 96 k-points, bands at 4 k-points): 10 s on 4 vCPUs (AMD EPYC).", "Our DFT code, r²SCAN DFPT Γ-point phonons, permittivity and Born charges with their ground state (16 atoms, 80 k-points, further k-points of its own for the field's response): 58 s on 16 vCPUs (Intel Xeon).", "pydefect, finite-size charge corrections, 19 runs: 2 to 3 s each on 4 vCPUs (AMD EPYC), summing to 45 s.", "Its runs, timed or not, include those on the perfect crystal, and any on an element, but not those behind its hull of competing phases."]}}